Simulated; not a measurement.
{"formula": "Y2S3", "space_group": "P2_1/m", "property": "relaxed structure and ground state", "method": {"name": "vdW-DF-cx", "program": "VASP 6.6.1", "in_general": "The crystal is relaxed with density functional theory in VASP, a plane-wave PAW code, using vdW-DF-cx, a nonlocal van der Waals functional, with spin. DFT starts from a learned potential's guess (PET-MAD or PET-OMat) where that lies near the starting structure, and from the starting structure too where the guess goes far. A few collinear magnetic orders are tried wherever a moment survives, and the relaxation keeps the starting symmetry unless such an order lowers it. All this is at 0 K, for perfectly ordered crystals, without zero-point energy, spin–orbit coupling or a Hubbard U. VASP gives the energies, forces and stresses, and our own optimiser moves the atoms and the cell, with the stress corrected for the finite cutoff."}, "structure": {"cell": {"a": 10.135, "b": 3.985, "c": 17.44, "beta": 98.77}, "sites": [["Y", "2e", 0.0154, 0.25, 0.1033], ["Y", "2e", 0.312, 0.25, 0.4792], ["Y", "2e", 0.3136, 0.25, 0.7797], ["Y", "2e", 0.3744, 0.25, 0.0687], ["Y", "2e", 0.6713, 0.25, 0.7201], ["Y", "2e", 0.949, 0.25, 0.3848], ["S", "2e", 0.1318, 0.25, 0.9672], ["S", "2e", 0.1775, 0.25, 0.3154], ["S", "2e", 0.2349, 0.25, 0.6262], ["S", "2e", 0.4473, 0.25, 0.9249], ["S", "2e", 0.4924, 0.25, 0.232], ["S", "2e", 0.5479, 0.25, 0.5768], ["S", "2e", 0.788, 0.25, 0.8712], ["S", "2e", 0.8622, 0.25, 0.2191], ["S", "2e", 0.8852, 0.25, 0.5341]], "relaxed_in": "vdW-DF-cx", "starting_structure": "a measured one from the Crystallography Open Database", "before_relaxation": {"space_group": "P2_1/m", "cell": {"a": 10.174, "b": 4.011, "c": 17.523, "beta": 98.6}, "sites": [["Y", "2e", 0.0132, 0.25, 0.102], ["Y", "2e", 0.3111, 0.25, 0.4797], ["Y", "2e", 0.3131, 0.25, 0.7798], ["Y", "2e", 0.375, 0.25, 0.0699], ["Y", "2e", 0.6711, 0.25, 0.719], ["Y", "2e", 0.9507, 0.25, 0.3847], ["S", "2e", 0.1337, 0.25, 0.9683], ["S", "2e", 0.1794, 0.25, 0.3155], ["S", "2e", 0.2326, 0.25, 0.6269], ["S", "2e", 0.4486, 0.25, 0.9243], ["S", "2e", 0.4923, 0.25, 0.232], ["S", "2e", 0.5495, 0.25, 0.5758], ["S", "2e", 0.7891, 0.25, 0.8698], ["S", "2e", 0.8629, 0.25, 0.2183], ["S", "2e", 0.8847, 0.25, 0.5333]]}}, "values": {"volume_Å3_per_atom": 23.2, "density_g_per_cm3": 3.92, "formation_energy_eV_per_atom": -2.209, "band_gap_eV": 1.4, "least_direct_gap_eV": 1.4, "magnetic_order": "none"}, "measured": ["Measured at 293 K: a = 10.174 Å, b = 4.011 Å, c = 17.523 Å and β = 98.60° (European Journal of Solid State and Inorganic Chemistry 29, 1015, 1992; COD 4030479). The relaxed volume is 1.5% smaller. In the measured cell, the relaxed fractional coordinates put every atom within 0.03 Å of its measured place."], "notes_on_the_results": {"notes": ["Relaxed Y₂S₃: space group P2_1/m, 30 atoms in the primitive cell, 23.20 Å³ per atom, 3.92 g/cm³", "Neighbours: Y1 and Y3 have 6 S at 2.67 to 2.83 Å [YS₆ octahedron, angles 76 to 111°]. Y2, Y4 and Y6 have 7 S at 2.68 to 2.97 Å. Y5 has 6 S at 2.62 to 2.80 Å [YS₆ octahedron, angles 84 to 98°]. S1, S2 and S8 have 4 Y at 2.64 to 2.97 Å. S3 has 4 Y (1 at 2.67, 2 at 2.71 and 1 at 2.79 Å). S4 and S6 have 4 Y at 2.62 to 2.72 Å. S5, S7 and S9 have 5 Y at 2.72 to 2.92 Å. The shortest Y–Y distance is 3.78 Å.", "Formation energy: −2.209 eV per atom, from hcp Y (space group P6_3/mmc) and orthorhombic S₈ (space group Fddd).", "Magnetism: no moments survive from a start with parallel spins.", "Band gap (vdW-DF-cx): 1.40 eV, direct, at Γ."]}, "run_times": {"this_calculation": ["VASP, vdW-DF-cx single point, 2 runs (30 atoms): 5.7 min (30 k-points) and 39 min (8 k-points, spin-polarised, light settings) on 32 vCPUs.", "The learned potential PET-OMat, finite-difference Hessian to precondition DFT's relaxation, 2 runs (30 atoms): 13 to 15 s each on 4 vCPUs (AMD EPYC).", "VASP, vdW-DF-cx relaxation, unconverged (30 atoms, 8 k-points, 26 steps): 74 min on 32 vCPUs (AMD EPYC).", "VASP, vdW-DF-cx relaxation (30 atoms, 8 k-points, 23 steps): 67 min on 32 vCPUs (AMD EPYC).", "VASP, vdW-DF-cx single point with band energies (30 atoms, 16 k-points, bands at 57 k-points): 20 min on 32 vCPUs (Intel Xeon).", "Together these used 110 vCPU-hours."]}}